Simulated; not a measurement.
{"formula": "RbAl3P6O20", "space_group": "C222_1", "property": "Bader charges", "method": {"name": "r²SCAN, with Bader's analysis of the density", "program": "our DFT code", "known_error": "In our tests on over 100 crystals, our DFT code's and VASP's mean charges of an element differed by 0.01 e in the median, and by about 0.3 e at most, in perchlorates, where our DFT code's match a calculation with all the electrons."}, "notes": ["A Bader charge is not an oxidation state: in a salt it's usually smaller, and in an alloy it also counts how the atoms share the space.", "Our own script averages the atoms' charges, and gives any maximum of the density on a bond between two like atoms of a non-metal or metalloid to those atoms.", "The remaining notes are on the crystal's structure and ground state.", "The gap in r²SCAN is typically 20 to 30% too narrow, by our tests."], "values": {"mean_charges_e": {"Rb": 0.92, "Al": 2.62, "P": 3.9, "O": -1.61}, "mean_basin_volumes_Å3": {"Rb": 27.5, "Al": 3.3, "P": 2.8, "O": 16.3}}, "structure": {"cell": {"a": 9.909, "b": 12.928, "c": 11.96}, "sites": [["Rb", "4a", 0.0231, 0, 0], ["Al", "4a", 0.6324, 0, 0], ["Al", "4b", 0, 0.2069, 0.25], ["Al", "4b", 0, 0.748, 0.25], ["P", "8c", 0.0531, 0.2939, 0.4889], ["P", "8c", 0.2299, 0.3642, 0.3176], ["P", "8c", 0.2361, 0.4318, 0.7767], ["O", "8c", 0.0113, 0.2108, 0.4076], ["O", "8c", 0.0348, 0.3903, 0.0164], ["O", "8c", 0.0737, 0.2525, 0.6042], ["O", "8c", 0.1216, 0.1452, 0.7975], ["O", "8c", 0.1271, 0.3529, 0.7861], ["O", "8c", 0.128, 0.1028, 0.238], ["O", "8c", 0.1363, 0.3079, 0.242], ["O", "8c", 0.1901, 0.484, 0.3162], ["O", "8c", 0.2004, 0.3351, 0.445], ["O", "8c", 0.2459, 0.4917, 0.8877]], "relaxed_in": "r²SCAN", "starting_structure": "a measured one from the Crystallography Open Database"}, "ground_state": {"method": "r²SCAN", "program": "our DFT code", "energy_above_hull_meV_per_atom": 0, "magnetic_order": "none"}, "run_times": {"this_property": ["Our DFT code, r²SCAN single point with Bader charges (60 atoms, 60 k-points): 54 s on 16 vCPUs (AMD EPYC)."]}}